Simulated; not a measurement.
{"formula": "Ba6RhCuAu2", "space_group": "R3", "property": "Mössbauer parameters", "of": {"nucleus": "197Au"}, "method": {"name": "r²SCAN", "program": "dft", "known_error": "Those of linear gold(I) were 11 to 38% too small, and those of square-planar gold(III) up to 1.9 mm/s off, most of all where the measured one is near zero."}, "notes": ["Spin–orbit coupling is left out, which can move the gradients at and beside Au. In our tests it moved some heavy elements' by next to nothing, and Bi's in Bi₂Se₃ by over half.", "The line was fitted to shifts from −1.47 to +2.45 mm/s, so one outside that range may be further off."], "caution": "Some of these results are doubtful; see the notes after them.", "values": {"sites": {"Au1": {"isomer_shift_mm_per_s": null, "quadrupole_splitting_mm_per_s": -0.11, "Vzz_1e21_V_per_m2": -1.01, "asymmetry": 0, "Vzz_axis": "along c"}, "Au2": {"isomer_shift_mm_per_s": null, "quadrupole_splitting_mm_per_s": -0.72, "Vzz_1e21_V_per_m2": -6.82, "asymmetry": 0, "Vzz_axis": "along c"}}}, "structure": {"cell": {"a": 8.011, "c": 22.518}, "sites": [["Ba", "9b", 0.009, 0.6954, 0], ["Ba", "9b", 0.0237, 0.3447, 0.5067], ["Rh", "3a", 0, 0, 0.9165], ["Cu", "3a", 0, 0, 0.419], ["Au", "3a", 0, 0, 0.0964], ["Au", "3a", 0, 0, 0.5912]], "relaxed_in": "r²SCAN", "starting_structure": "a calculated one from the Alexandria database"}, "ground_state": {"method": "r²SCAN", "program": "dft", "energy_above_hull_meV_per_atom": 69, "magnetic_order": "none"}, "notes_on_the_results": {"notes": ["The parameters are for atoms at rest. Velocities are for the γ ray of 77.3 keV. The splitting has the sign of eQVzz, for the ground level's tabulated quadrupole moment Q of +547 mb (Stone, IAEA, INDC(NDS)-0833, 2021). A site's number counts its element's sites in the structure's order.", "At Au1 the isomer shift comes out as +8.67 mm/s.", "At Au1, a coarser mesh of k-points changes the quadrupole splitting by 0.01 mm/s.", "At Au2 the isomer shift comes out as +8.75 mm/s.", "By Löwdin's projections in the DFT code, Au1's d orbitals hold 9.72 electrons, and dxy + dx²−y² − (dxz + dyz)/2 − dz² is 0.00, with z along the axis of Vzz; Au2's d orbitals hold 9.72 electrons, and dxy + dx²−y² − (dxz + dyz)/2 − dz² is −0.01, with z along the axis of Vzz. These counts move charge from anions to cations, so they compare only between sites with like neighbours, and to about 0.03 electron. A positive imbalance makes Vzz more positive, but uneven p orbitals, which aren't counted, often outweigh it.", "The isomer shift is against a source in Pt, from the density at the nucleus by a straight line that is fitted to the measured shifts of 12 sites. It misses those by nearly a fifth of their range, so the shift isn't given as a value."]}, "run_times": {"this_property": ["r²SCAN single point with electric field gradients (10 atoms, 10×10×10 k-mesh): 61 s on 16 vCPUs (Intel Xeon).", "r²SCAN single point with electric field gradients on a coarser k-mesh as a check (10 atoms, 448 k-points): 1.9 min on 4 vCPUs (Intel Xeon).", "r²SCAN single point (10 atoms, 6×6×6 k-mesh): 25 s on 16 vCPUs (AMD EPYC).", "Together these used 31 vCPU-minutes."]}}